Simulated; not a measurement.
{"material": "amorphous SiO₂/largely crystalline HfO₂ with an oxide layer of 50% Be and 50% Sn", "family": "dipole layers between amorphous silica and largely crystalline hafnia", "design": {"dopant": "Sn", "codopant": "Be", "share": 50}, "added_cations_1e14_per_cm2": {"Be": 3.63, "Sn": 3.63}, "method": "Learned potentials made this structure. NEP89 quenched the two films, and PET-MAD relaxed them, and then, with every mass set to 25 u, melted the middle of the stack at 5000 K, held it at 3200 K for 4.5 ps, cooled it to 1400 K in 9 ps and then to 100 K, and relaxed it. r²SCAN at 500 eV (PAW, Γ point, dipole correction) then relaxed it for up to 12 steps, towards 0.12 eV/Å. Atoms tagged 0 stayed where the potentials put them, and those tagged 2 moved as one body. The undoped stacks' and crystalline oxides' values were calculated beforehand in the DFT code, with the same PAW files. A threshold shift is the vacuum step of a blank, which is the same stack with a layer of HfO₂, less this stack's.", "check_against_measurements": "This method missed its check: for six elements, differences between mean shifts were 0.32 V off, where 0.25 was allowed and predicting no change gives 0.44. That supports a large change's direction, and not its size. The other quantities are unchecked. No measured shift was compared for Be. No measured shift was compared for Sn.", "limits": "There is no silicon channel, gate metal or fixed charge, and the layer was put at the interface by hand. The potentials have no explicit long-range electrostatics. PET-MAD's energies favour large dipoles more than r²SCAN's do, so it probably exaggerates differences between layers. The slab's free faces can set its gap. The melt's height is fixed by an assumed volume for each oxide, which the added thickness mostly repeats.", "note": "This is one small glass. Its step scatters from glass to glass by 0.6 to 1.2 V, depending on the layer, so only the mean of many is a prediction. A state's shares are as the DFT code divides it among the atoms, and another division would give other shares.", "zero_of_the_shifts": "The blank only adds HfO₂ to HfO₂, which should shift nothing, yet its vacuum step lies 0.26 ± 0.05 V from that of the stack with no layer, for an unknown cause. So the zero of these shifts is unsure by about that much, and those from the blank were mostly more negative than the measured ones.", "threshold_shift_of_all_cells_V": {"mean": -0.002, "standard_error": 0.074, "cells": 120, "mean_from_the_stack_with_no_layer": 0.257}, "r2SCAN": {"vacuum_step_hafnia_less_silica_eV": -2.484, "slab_gap_eV": 3.355, "highest_filled_state_shares": {"Si": 0.03, "O": 0.95, "Hf": 0.0, "Sn": 0.0, "Be": 0.02}, "lowest_empty_state_shares": {"Si": 0.01, "O": 0.56, "Hf": 0.12, "Sn": 0.29, "Be": 0.01}, "threshold_shift_V": 1.065, "largest_force_left_eV_per_angstrom": 0.38, "dopants": {"Be": {"effective_coordination_number": 3.33, "oxygen_bond_angstrom": 1.604, "share_of_its_oxygens_on_Si": 0.29, "share_of_its_oxygens_on_Hf": 0.57}, "Sn": {"effective_coordination_number": 5.25, "oxygen_bond_angstrom": 2.047, "share_of_its_oxygens_on_Si": 0.18, "share_of_its_oxygens_on_Hf": 0.71}}, "Si_O_Si_bridges": 43, "oxygens_on_one_Si": 10, "O_O_bonds": 0}, "structure_from_the_learned_potentials": {"cell_angstrom": [10.5, 10.5, 28.0], "elements": "Si O O Si Si Si Si O O Si Si O Si O O O O O O Si O O Si O O O O Si O Si O Si O O O O O O Si O O O Si O Si O Si Si O Si O Si Si O O Si O O O O O O O Si O Si O O O O O O O O O Hf Hf Hf O O O Hf O Hf O Hf O Hf Hf Hf O O O Hf O O Hf Hf O O Hf Hf O O O Hf O O Hf O O Hf O O O O O Hf Hf O O Hf O O Hf O O Hf Hf O O O O O O O O O O O Hf O O O O Sn O O O O Be Be O Sn O Be O O Sn O Be O O Sn", "tags": "00011000001101010111011001100101111101110100111110001101111001001010101012121222221222212211211211212121112211121121212211221222211121121121112211111111111111111111", "positions_angstrom": [[0.76, 0.581, 5.727], [4.452, 4.374, 7.893], [8.65, 3.185, 6.616], [4.106, 3.554, 11.966], [9.676, 4.746, 10.404], [4.683, 7.5, 6.426], [5.706, 1.906, 5.819], [0.191, 9.733, 6.433], [2.17, 0.05, 5.074], [8.631, 1.666, 6.027], [6.345, 6.93, 10.441], [4.851, 6.583, 9.976], [9.533, 9.768, 7.576], [0.214, 2.943, 12.92], [4.379, 6.017, 5.813], [0.725, 4.677, 10.982], [1.183, 1.844, 6.652], [1.752, 2.353, 10.855], [5.329, 9.15, 15.097], [9.335, 2.353, 12.197], [5.341, 3.475, 5.554], [5.395, 10.168, 9.41], [5.957, 5.591, 13.209], [3.704, 10.429, 7.329], [3.813, 7.754, 7.782], [3.77, 9.13, 12.642], [9.225, 8.84, 11.379], [9.352, 4.511, 7.219], [2.787, 3.875, 5.916], [1.342, 3.514, 11.9], [4.206, 8.718, 5.436], [7.676, 1.886, 14.834], [10.109, 9.992, 9.101], [6.629, 6.084, 11.819], [8.217, 2.244, 13.355], [6.105, 0.162, 12.099], [7.197, 1.58, 5.276], [6.465, 8.431, 10.944], [3.244, 4.334, 8.986], [5.352, 4.096, 12.826], [8.646, 0.603, 7.269], [3.929, 4.074, 10.442], [1.56, 3.396, 6.863], [2.054, 3.38, 8.408], [3.519, 7.101, 9.238], [2.702, 3.903, 12.731], [2.645, 9.059, 11.506], [3.055, 1.45, 10.656], [2.788, 8.057, 10.268], [7.62, 7.162, 7.575], [9.89, 1.242, 5.033], [4.726, 0.668, 8.359], [6.437, 10.011, 10.675], [4.125, 1.92, 11.832], [8.622, 8.436, 7.572], [9.293, 10.176, 10.532], [7.202, 6.737, 9.08], [3.811, 1.663, 9.258], [5.472, 10.374, 17.578], [9.582, 4.357, 8.816], [0.354, 4.46, 6.584], [2.552, 10.471, 10.771], [4.675, 0.869, 5.099], [4.265, 4.461, 6.268], [8.884, 3.502, 11.144], [3.661, 10.243, 5.704], [2.583, 5.812, 9.004], [8.454, 5.859, 6.99], [1.233, 8.777, 12.215], [5.608, 1.663, 7.436], [9.187, 6.197, 10.807], [6.298, 7.531, 6.688], [9.96, 5.115, 19.22], [6.501, 1.468, 22.964], [4.985, 1.486, 19.371], [5.063, 1.467, 21.439], [3.725, 3.182, 18.797], [10.318, 4.962, 21.434], [6.175, 10.216, 21.152], [8.946, 4.961, 22.903], [3.649, 6.722, 20.959], [10.313, 1.467, 21.436], [6.049, 1.571, 14.746], [5.061, 8.468, 21.444], [3.647, 10.22, 20.956], [7.648, 10.216, 22.536], [8.908, 3.207, 20.951], [6.565, 4.538, 16.605], [7.651, 6.715, 22.537], [7.652, 3.212, 22.534], [4.716, 4.452, 15.614], [1.703, 6.039, 13.775], [3.69, 8.472, 22.916], [8.666, 6.712, 15.205], [7.661, 1.425, 18.519], [8.901, 6.717, 20.952], [1.146, 1.388, 17.837], [6.09, 8.513, 16.739], [1.249, 8.467, 22.964], [1.794, 7.087, 18.056], [2.398, 6.717, 22.541], [8.906, 3.133, 18.816], [6.184, 3.215, 21.143], [7.517, 8.657, 18.454], [0.052, 3.18, 17.547], [0.719, 5.224, 17.496], [0.935, 3.215, 21.143], [6.507, 4.963, 22.964], [8.824, 10.191, 18.86], [2.429, 1.516, 19.302], [4.526, 6.94, 16.917], [2.4, 3.215, 22.538], [5.446, 2.771, 17.373], [4.832, 4.952, 19.26], [0.928, 6.717, 21.15], [4.486, 8.406, 19.246], [0.926, 10.218, 21.15], [8.612, 6.879, 18.748], [2.396, 10.218, 22.54], [8.942, 8.467, 22.907], [10.275, 10.261, 17.444], [3.848, 10.304, 18.837], [3.691, 1.467, 22.913], [3.656, 3.213, 20.955], [4.876, 10.422, 13.653], [6.176, 6.718, 21.153], [1.255, 4.964, 22.964], [10.312, 8.468, 21.436], [5.067, 4.964, 21.44], [7.866, 8.565, 15.645], [10.325, 8.905, 15.23], [9.909, 8.426, 19.363], [8.898, 10.218, 20.95], [9.885, 7.023, 17.193], [9.468, 7.124, 13.389], [6.502, 8.466, 22.967], [10.136, 1.402, 19.351], [7.29, 6.483, 16.955], [1.249, 1.47, 22.965], [2.379, 4.732, 18.662], [3.623, 6.538, 18.78], [7.543, 4.476, 18.404], [3.695, 4.966, 22.909], [8.941, 1.462, 22.909], [4.722, 6.518, 13.711], [0.855, 7.84, 13.816], [2.071, 4.978, 15.967], [9.732, 0.956, 11.473], [7.757, 3.199, 15.84], [7.79, 0.096, 10.052], [6.085, 1.374, 18.128], [1.0, 5.154, 14.822], [3.486, 1.126, 14.501], [4.324, 2.454, 15.617], [2.204, 7.947, 15.424], [9.255, 7.382, 11.735], [2.832, 2.404, 17.031], [7.078, 5.581, 14.461], [0.948, 8.593, 16.977], [2.289, 10.032, 17.594], [8.904, 9.703, 15.381], [8.502, 0.642, 15.405], [10.139, 5.291, 15.516], [3.452, 6.259, 15.183]]}, "structure_after_r2SCAN": {"cell_angstrom": [10.5, 10.5, 28.0], "elements": "Si O O Si Si Si Si O O Si Si O Si O O O O O O Si O O Si O O O O Si O Si O Si O O O O O O Si O O O Si O Si O Si Si O Si O Si Si O O Si O O O O O O O Si O Si O O O O O O O O O Hf Hf Hf O O O Hf O Hf O Hf O Hf Hf Hf O O O Hf O O Hf Hf O O Hf Hf O O O Hf O O Hf O O Hf O O O O O Hf Hf O O Hf O O Hf O O Hf Hf O O O O O O O O O O O Hf O O O O Sn O O O O Be Be O Sn O Be O O Sn O Be O O Sn", "tags": "00011000001101010111011001100101111101110100111110001101111001001010101012121222221222212211211211212121112211121121212211221222211121121121112211111111111111111111", "positions_angstrom": [[0.76, 0.581, 5.727], [4.452, 4.374, 7.893], [8.65, 3.185, 6.616], [4.13, 3.369, 11.822], [9.691, 4.878, 10.335], [4.683, 7.5, 6.426], [5.706, 1.906, 5.819], [0.191, 9.733, 6.433], [2.17, 0.05, 5.074], [8.631, 1.666, 6.027], [6.248, 6.955, 10.379], [4.676, 6.864, 10.106], [9.533, 9.768, 7.576], [0.228, 3.232, 12.981], [4.379, 6.017, 5.813], [0.75, 4.763, 10.87], [1.183, 1.844, 6.652], [1.68, 2.419, 10.871], [5.122, 8.768, 14.679], [9.322, 2.54, 12.227], [5.341, 3.475, 5.554], [5.454, 10.186, 9.406], [5.765, 5.399, 12.988], [3.704, 10.429, 7.329], [3.813, 7.754, 7.782], [3.993, 9.127, 11.973], [9.459, 8.994, 11.43], [9.352, 4.511, 7.219], [2.787, 3.875, 5.916], [1.378, 3.664, 11.851], [4.206, 8.718, 5.436], [7.503, 1.75, 14.698], [10.165, 10.053, 9.078], [6.516, 6.027, 11.698], [8.218, 2.394, 13.388], [6.303, 0.141, 12.06], [7.197, 1.58, 5.276], [6.741, 8.404, 10.856], [3.237, 4.334, 8.946], [5.438, 3.843, 12.594], [8.646, 0.603, 7.269], [3.934, 4.037, 10.377], [1.56, 3.396, 6.863], [2.054, 3.38, 8.408], [3.374, 7.155, 9.206], [2.798, 3.825, 12.676], [2.542, 9.053, 11.311], [2.876, 1.389, 10.563], [2.364, 8.041, 10.079], [7.62, 7.162, 7.575], [9.89, 1.242, 5.033], [4.726, 0.668, 8.359], [6.551, 10.002, 10.614], [4.04, 1.745, 11.704], [8.622, 8.436, 7.572], [9.404, 10.316, 10.522], [7.03, 6.656, 9.002], [3.716, 1.596, 9.218], [5.076, 10.027, 17.12], [9.582, 4.357, 8.816], [0.354, 4.46, 6.584], [2.188, 10.477, 10.645], [4.675, 0.869, 5.099], [4.265, 4.461, 6.268], [8.888, 3.734, 11.229], [3.661, 10.243, 5.704], [2.567, 5.792, 8.966], [8.454, 5.859, 6.99], [1.482, 8.867, 12.494], [5.608, 1.663, 7.436], [9.228, 6.381, 10.528], [6.298, 7.531, 6.688], [9.632, 4.704, 18.715], [6.096, 1.071, 22.476], [4.57, 1.085, 18.909], [4.658, 1.07, 20.951], [3.321, 2.789, 18.34], [9.914, 4.566, 20.946], [5.77, 9.819, 20.664], [8.541, 4.564, 22.415], [3.244, 6.326, 20.471], [9.908, 1.07, 20.948], [5.89, 1.447, 14.493], [4.656, 8.072, 20.956], [3.242, 9.823, 20.468], [7.243, 9.819, 22.049], [8.502, 2.81, 20.463], [6.135, 4.346, 16.355], [7.246, 6.318, 22.049], [7.247, 2.815, 22.047], [4.358, 4.11, 15.238], [1.28, 5.687, 13.316], [3.285, 8.075, 22.428], [8.388, 6.518, 14.893], [7.234, 1.021, 18.08], [8.496, 6.32, 20.464], [0.732, 0.993, 17.377], [5.722, 8.15, 16.395], [0.844, 8.07, 22.476], [1.402, 6.661, 17.641], [1.993, 6.32, 22.053], [8.454, 2.745, 18.165], [5.779, 2.818, 20.655], [7.086, 8.259, 18.183], [-0.313, 2.782, 17.018], [0.342, 4.82, 16.965], [0.53, 2.818, 20.656], [6.102, 4.566, 22.476], [8.402, 9.779, 18.407], [2.003, 1.11, 18.848], [4.177, 6.48, 16.468], [1.995, 2.818, 22.05], [5.077, 2.451, 17.016], [4.466, 4.557, 18.765], [0.522, 6.32, 20.663], [4.089, 8.025, 18.738], [0.52, 9.821, 20.662], [8.212, 6.437, 18.342], [1.991, 9.821, 22.052], [8.537, 8.07, 22.419], [9.868, 9.858, 16.994], [3.438, 9.924, 18.357], [3.286, 1.07, 22.425], [3.252, 2.816, 20.467], [4.861, 10.201, 13.357], [5.771, 6.321, 20.665], [0.85, 4.567, 22.476], [9.907, 8.071, 20.948], [4.662, 4.567, 20.952], [7.588, 8.37, 15.469], [9.996, 8.526, 14.883], [9.561, 8.05, 18.894], [8.493, 9.821, 20.462], [9.503, 6.643, 16.78], [9.091, 6.968, 13.053], [6.097, 8.069, 22.479], [9.708, 1.063, 18.847], [6.906, 6.23, 16.636], [0.844, 1.073, 22.477], [2.031, 4.335, 18.114], [3.244, 6.136, 18.292], [7.193, 4.306, 18.142], [3.29, 4.569, 22.421], [8.536, 1.065, 22.422], [4.399, 6.188, 13.366], [0.536, 7.528, 13.435], [1.639, 4.432, 15.396], [9.742, 1.162, 11.468], [7.532, 2.921, 15.927], [7.892, 0.123, 10.007], [5.677, 0.999, 17.705], [0.505, 4.55, 14.196], [3.326, 0.74, 14.163], [4.012, 2.149, 15.252], [1.823, 7.449, 15.088], [9.034, 7.522, 11.496], [2.486, 1.962, 16.594], [6.764, 5.34, 14.307], [0.572, 8.173, 16.607], [1.888, 9.634, 17.125], [8.667, 9.464, 15.17], [8.302, 0.434, 15.102], [9.74, 4.985, 15.051], [3.013, 5.766, 14.719]]}, "run_times": ["melt and quench of 2 cells with the learned potential PET-MAD, 64 runs (164 atoms): 2,167 to 7,486 s each on 4 vCPUs (AMD EPYC, Intel Xeon).", "r²SCAN relaxation, 128 runs (164 atoms): 135 to 988 s each on 16 vCPUs (AMD EPYC, Intel Xeon).", "HSE06 single point, 4 runs (164 atoms): 730 to 1,393 s each on 16 vCPUs (AMD EPYC, Intel Xeon)."]}